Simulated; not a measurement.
{"fragment": "CH3CCHCCH2", "formula": "C5H6", "face": "NiSi₂(111)", "about": "Part of a network of reactions for the thermal atomic layer deposition of NiSi2 on itself. The slab was cut from the crystal at rev-vdW-DF2's lattice (a = 5.437 Å), and is 10.9 Å thick, with its lowest 50% of atoms held and Si outermost. In rev-vdW-DF2 it had the lowest surface energy of 18 endings of 9 low-index faces that aren't polar, each in its smallest cell, at chemical potentials midway between those of the film's equilibria with its two neighbouring solids. In rev-vdW-DF2's tests of this slab with Cl, CO and an adatom, a finer k-mesh than the energies' moved an energy of adsorption by up to 0.02 eV (2.5%), a wider cell (where the site was the same) by 0.009 eV (1.1%), and more held layers by 0.01 eV (1.2%), where the percentages are of those energies' mean size.", "method": "Plane-wave PAW DFT. rev-vdW-DF2 made the structures and vibrations, from starts that learned potentials proposed, and r²SCAN+rVV10, optB88-vdW and RPBE are single points on those structures. optB88-vdW is close kin to rev-vdW-DF2, so their agreement shows little, and RPBE has no dispersion, so it binds large fragments too weakly. A star marks what is adsorbed. Each fragment is alone in its cell on a clean face, where a film that grows is crowded and rough. Energies are electronic, with no zero-point energy unless they say so. The slab is Ni36Si72, with its lowest 54 atoms held, in a cell of 1.15 nm² by 27.5 Å, with a dipole correction. Its k-mesh is 2×2 shifted for structures and 3×3 shifted for energies, which are extrapolated from a Gaussian smearing of 0.2 eV. Each energy had a search for lower electronic states. rev-vdW-DF2's also tested for a magnet, and the other methods have spin only where it found one. Free molecules and solids were relaxed in rev-vdW-DF2 too, in cells and meshes of their own, and each method has one cutoff for them and the slab. Atoms count as bonded within 1.22 times the sum of their covalent radii plus 0.1 Å, and hollows of different stacking aren't told apart. Wavenumbers are with the slab held still, so by the reduced mass the stretch of a bond to one of its atoms is too low, by up to about half where that atom is much the lighter.", "search": "The learned potential PET-MAD relaxed 112 starts, which were made by docking it at random sites. It then tried 96 changes to the lowest. Another learned potential relaxed 144 more starts. DFT relaxed 2 of the proposed structures.", "known_errors": ["Against 9 binding energies of H, O and small molecules on Ru, Rh and Ir, derived from measurements, the mean absolute error was 0.33 eV (29% of the mean size) in rev-vdW-DF2, 0.49 (43%) in r²SCAN+rVV10, 0.33 (29%) in optB88-vdW and 0.29 (25%) in RPBE. In rev-vdW-DF2, all of them were too strong. RPBE's error is mostly that of NH₃ and two alkanes, which it binds too weakly or not at all. In rev-vdW-DF2, 7 differences between them of over 0.2 eV (0.61 on average) were 25% off, and 100% had the right sign. So rev-vdW-DF2 missed our pass mark (0.2 eV and 25%, with differences under 50% off and 85% right in sign). Trends between faces are barely tested. No measured case had a halogen, a precursor or a large ligand, or was on Mo or a compound.", "A random 75 early fragments were searched again, about three times as hard and from another seed. In rev-vdW-DF2 that found a state over 0.1 eV lower (3% of a mean formation energy) in 6 of them, by at most 0.8 eV. The larger ones among them had had about 50 to 65 starts on PET-MAD, where later ones have 112."], "first_starts_that_became_something_else_on_PET-MAD": {"cyclo[C(CH2)C(CH3)CH]*": 6, "CH3CCCCH2* + H*": 2, "cyclo[C(CH3)CH2CCH]*": 1, "CH3C(CH)CCH2*": 1, "others": 1}, "formation_energy_eV": {"reaction": "5 CH4(g) → CH3CCHCCH2* + 7 H2(g)", "rev-vdW-DF2": 4.6, "r²SCAN+rVV10": 5.06, "optB88-vdW": 4.54, "RPBE": 6.11, "range": "1.57 eV, 31% of their mean size (0.52 eV without RPBE)", "signs": "agree"}, "in_rev-vdW-DF2": {"bonded": "C to 1 Si (×2); C to 1 Ni and 1 Si", "bonds_to_the_slab_Å": {"C1–Si(s)": [1.95], "C4–Si(s)": [1.91], "C4–Ni(s)": [2.09], "C7–Si(s)": [1.88]}, "own_bonds_Å": {"C1–C4": 1.53, "C4–C5": 1.48, "C5–C7": 1.35, "C7–C8": 1.5}, "bader_charge_e": -1.93, "bader_charges_e": {"C1": -0.58, "C4": -0.77, "C5": -0.03, "C7": -0.68, "C8": 0.03}, "work_function_eV": {"clean": 4.74, "with_it": 4.32}, "d_band_centre_of_the_bonded_atoms_when_clean_eV": -2.67, "largest_move_of_a_slab_atom_Å": 0.19, "poses_and_their_eV_above_it_on_the_structures_mesh": [["C to 1 Si (×2); C to 1 Ni and 1 Si", 0.0], ["C to 1 Si (×2)", 0.35]], "structure_Å": "C1 0.00 0.00 1.65; H2 -0.24 -1.07 1.80; H3 0.48 0.38 2.56; C4 -1.16 0.88 1.20; C5 -1.36 2.03 2.10; H6 -1.62 1.77 3.14; C7 -1.14 3.32 1.78; C8 -1.22 4.47 2.74; H9 -1.51 4.13 3.75; H10 -0.25 4.99 2.81; H11 -1.96 5.22 2.40; Si(s) 1.10 0.11 0.04; Ni(s) -0.76 1.34 -0.80; Si(s) -2.60 0.17 0.16; Si(s) -0.78 3.54 -0.05"}, "run_times": ["a search for a fragment's poses with the learned potential PET-MAD (119 atoms): 814 s on 16 vCPUs (AMD EPYC).", "relaxations with a learned potential, and not DFT (119 atoms): 30 s on one shared H100.", "rev-vdW-DF2 relaxation of a slab, 3 runs (108 to 119 atoms): 33 to 206 s each on 16 vCPUs (AMD EPYC, Intel Xeon).", "rev-vdW-DF2 single point on a slab, with a search for lower electronic states, 3 runs (108 to 119 atoms): 26 to 331 s each on 16 vCPUs (AMD EPYC).", "r²SCAN+rVV10 single point on a slab, with a search for lower electronic states, 2 runs (108 to 119 atoms): 128 to 251 s each on 16 vCPUs (AMD EPYC).", "optB88-vdW single point on a slab, with a search for lower electronic states, 2 runs (108 to 119 atoms): 47 to 54 s each on 16 vCPUs (AMD EPYC).", "RPBE single point on a slab, with a search for lower electronic states, 2 runs (108 to 119 atoms): 45 to 47 s each on 16 vCPUs (AMD EPYC).", "rev-vdW-DF2 force constants of an adsorbate by finite differences in the DFT code, 2 runs (119 atoms): 545 to 605 s each on 16 vCPUs (AMD EPYC)."]}